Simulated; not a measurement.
{"formula": "Bi2O3", "space_group": "P2_1/c", "property": "phonon spectrum", "method": {"name": "harmonic phonons by finite displacements in r²SCAN", "program": "The DFT code for the forces and phonopy 4.13 for the interpolation, with our own scripts for the force constants and sums", "known_error": "In our tests of r²SCAN on insulators without moments, the highest optical frequency at Γ, without any longitudinal shift, was typically 1.3% from the measured one (91 crystals) and the entropy at 298 K 1.2% (62), with nine in ten within about 6 and 4%, but one soft polar mode was 30% too low."}, "notes": ["The force constants are from frozen waves at 8 distinct wavevectors, on a superlattice that is at least 14 Å across.", "The LO–TO splitting is from Born charges and ε∞ found by perturbation theory with r²SCAN.", "The optical frequencies at Γ are without the shift of the longitudinal modes.", "The sums over the modes are given whether or not the crystal survives to each temperature, and leave out anharmonicity and thermal expansion.", "An instability between the calculated wavevectors could be missed, as could a weak one to a uniform strain.", "The Debye temperature is that of a Debye spectrum with the same mean frequency, and can lie far from the usual one, which rests on the sound waves.", "The dispersion's lines are in the reciprocal axes of the conventional cell, and run from Γ up to the wave that doubles the primitive cell. A point with * is interpolated, which is least sure for the lowest branches, and can make a real mode imaginary. At ζ = 0 the longitudinal modes have their shift for that direction. Only the lowest and the highest modes are listed, and … stands for the rest.", "Wavevectors q are in the reciprocal axes of the conventional cell.", "The vibrations are calculated without spin–orbit coupling, which can shift them with such heavy atoms.", "The remaining notes are on the crystal's structure and ground state.", "With spin–orbit coupling a gap in r²SCAN is usually too narrow, so it needn't be nearer the real one than the gap without."], "caution": "The crystal's structure or ground state is in some doubt; see the notes after the results.", "structure": {"cell": {"a": 9.309, "b": 7.342, "c": 10.114, "beta": 102.54}, "sites": [["Bi", "4e", 0.073, 0.1275, 0.1643], ["Bi", "4e", 0.2103, 0.5943, 0.0732], ["Bi", "4e", 0.2909, 0.1152, 0.9335], ["Bi", "4e", 0.4149, 0.5958, 0.8189], ["O", "4e", 0.0712, 0.1324, 0.825], ["O", "4e", 0.2163, 0.5614, 0.5748], ["O", "4e", 0.2217, 0.0466, 0.3434], ["O", "4e", 0.2683, 0.1966, 0.6136], ["O", "4e", 0.3068, 0.6419, 0.2838], ["O", "4e", 0.4187, 0.6481, 0.0304]], "relaxed_in": "r²SCAN", "starting_structure": "a calculated one from the Materials Project"}, "values": {"has_imaginary_modes": false, "highest_frequency_cm-1": 614, "optical_frequencies_at_gamma_cm-1": [32, 36, 40, 40, 43, 46, 46, 49, 50, 51, 53, 57, 60, 62, 62, 65, 67, 68, 69, 70, 75, 78, 83, 85, 93, 102, 108, 110, 111, 112, 114, 116, 116, 116, 123, 125, 125, 127, 129, 130, 133, 134, 136, 139, 143, 159, 163, 164, 166, 167, 169, 174, 186, 192, 194, 199, 200, 208, 212, 213, 229, 230, 235, 237, 238, 260, 267, 272, 274, 280, 282, 296, 298, 307, 324, 333, 339, 350, 373, 374, 377, 387, 390, 394, 397, 407, 417, 422, 431, 435, 441, 443, 444, 445, 455, 456, 464, 466, 477, 482, 488, 494, 494, 513, 526, 528, 536, 538, 544, 556, 558, 564, 567, 589, 590, 592, 603], "highest_longitudinal_frequency_at_gamma_cm-1": 614, "frequencies_at_zone_boundary_cm-1": {"q = (1/2, 0, 0)": [24, 26, 26, 28, 32, 34, 39, 44, 46, 47, 48, 50, 54, 54, 59, 60, 61, 62, 64, 69, 71, 72, 74, 74, 76, 81, 82, 96, 100, 110, 110, 110, 111, 113, 115, 119, 122, 123, 124, 126, 128, 130, 131, 132, 140, 141, 142, 147, 150, 158, 168, 170, 171, 172, 180, 192, 192, 199, 200, 209, 211, 212, 224, 228, 234, 235, 246, 248, 250, 267, 272, 281, 289, 289, 296, 311, 319, 322, 325, 332, 346, 373, 378, 382, 383, 392, 395, 396, 413, 419, 422, 432, 436, 441, 444, 450, 452, 458, 462, 465, 467, 471, 483, 491, 492, 504, 521, 526, 533, 536, 541, 549, 558, 562, 570, 573, 589, 597, 601, 604], "q = (1/2, 0, 1/2)": [25, 25, 32, 32, 38, 38, 41, 41, 47, 47, 51, 51, 53, 53, 56, 56, 60, 60, 66, 66, 70, 70, 72, 72, 79, 79, 90, 90, 100, 100, 108, 108, 113, 113, 119, 119, 122, 122, 125, 125, 128, 128, 129, 129, 142, 142, 147, 147, 157, 157, 170, 170, 180, 180, 182, 182, 197, 197, 206, 206, 211, 211, 230, 230, 233, 233, 248, 248, 252, 252, 274, 274, 296, 296, 304, 304, 322, 322, 328, 328, 365, 365, 384, 384, 395, 395, 396, 396, 417, 417, 430, 430, 436, 436, 445, 445, 450, 450, 465, 465, 475, 475, 491, 491, 506, 506, 514, 514, 534, 534, 547, 547, 559, 559, 572, 572, 589, 589, 604, 604], "q = (0, 0, 1/2)": [28, 28, 30, 30, 37, 37, 42, 42, 45, 45, 48, 48, 55, 55, 55, 55, 61, 61, 63, 63, 68, 68, 72, 72, 85, 85, 89, 89, 102, 102, 108, 108, 112, 112, 119, 119, 121, 121, 126, 126, 127, 127, 130, 130, 142, 142, 145, 145, 156, 156, 167, 167, 179, 179, 181, 181, 187, 187, 199, 199, 212, 212, 225, 225, 232, 232, 243, 243, 266, 266, 277, 277, 287, 287, 308, 308, 312, 312, 335, 335, 362, 362, 389, 389, 392, 392, 401, 401, 422, 422, 430, 430, 435, 435, 446, 446, 458, 458, 462, 462, 469, 469, 492, 492, 504, 504, 524, 524, 537, 537, 539, 539, 559, 559, 567, 567, 590, 590, 604, 604], "q = (1/2, 1/2, 1/2)": [31, 31, 36, 36, 43, 43, 43, 43, 49, 49, 52, 52, 59, 59, 60, 60, 62, 62, 65, 65, 76, 76, 78, 78, 79, 79, 85, 85, 101, 101, 106, 106, 111, 111, 116, 116, 119, 119, 123, 123, 126, 126, 127, 127, 139, 139, 143, 143, 154, 154, 154, 154, 185, 185, 197, 197, 202, 202, 206, 206, 219, 219, 232, 232, 238, 238, 245, 245, 255, 255, 280, 280, 294, 294, 295, 295, 358, 358, 358, 358, 376, 376, 382, 382, 400, 400, 402, 402, 427, 427, 428, 428, 440, 440, 441, 441, 448, 448, 451, 451, 469, 469, 483, 483, 503, 503, 514, 514, 541, 541, 542, 542, 556, 556, 568, 568, 591, 591, 599, 599], "q = (0, 1/2, 1/2)": [32, 32, 39, 39, 42, 42, 42, 42, 47, 47, 51, 51, 55, 55, 59, 59, 63, 63, 67, 67, 75, 75, 76, 76, 81, 81, 85, 85, 103, 103, 104, 104, 111, 111, 115, 115, 116, 116, 122, 122, 127, 127, 132, 132, 143, 143, 146, 146, 152, 152, 157, 157, 189, 189, 191, 191, 200, 200, 222, 222, 228, 228, 233, 233, 246, 246, 247, 247, 261, 261, 279, 279, 291, 291, 294, 294, 357, 357, 358, 358, 373, 373, 381, 381, 401, 401, 403, 403, 419, 419, 428, 428, 438, 438, 439, 439, 454, 454, 454, 454, 474, 474, 479, 479, 505, 505, 516, 516, 541, 541, 543, 543, 560, 560, 563, 563, 594, 594, 594, 594], "q = (0, 1/2, 0)": [32, 32, 38, 38, 43, 43, 44, 44, 47, 47, 52, 52, 54, 54, 60, 60, 65, 65, 66, 66, 71, 71, 73, 73, 81, 81, 83, 83, 102, 102, 105, 105, 109, 109, 116, 116, 121, 121, 122, 122, 125, 125, 136, 136, 141, 141, 144, 144, 150, 150, 156, 156, 189, 189, 196, 196, 200, 200, 211, 211, 227, 227, 236, 236, 248, 248, 259, 259, 265, 265, 278, 278, 286, 286, 300, 300, 347, 347, 363, 363, 377, 377, 384, 384, 391, 391, 407, 407, 426, 426, 430, 430, 433, 433, 439, 439, 452, 452, 455, 455, 469, 469, 477, 477, 502, 502, 520, 520, 542, 542, 550, 550, 557, 557, 562, 562, 592, 592, 596, 596], "q = (1/2, 1/2, 0)": [34, 34, 38, 38, 42, 42, 44, 44, 48, 48, 52, 52, 53, 53, 58, 58, 67, 67, 69, 69, 73, 73, 74, 74, 78, 78, 85, 85, 97, 97, 105, 105, 112, 112, 116, 116, 119, 119, 122, 122, 124, 124, 134, 134, 138, 138, 143, 143, 148, 148, 157, 157, 186, 186, 195, 195, 202, 202, 210, 210, 218, 218, 228, 228, 236, 236, 251, 251, 262, 262, 278, 278, 288, 288, 304, 304, 350, 350, 363, 363, 374, 374, 381, 381, 391, 391, 413, 413, 425, 425, 432, 432, 433, 433, 444, 444, 450, 450, 456, 456, 461, 461, 476, 476, 503, 503, 519, 519, 540, 540, 544, 544, 553, 553, 571, 571, 591, 591, 598, 598]}, "dispersion_cm-1": {"(ζ, 0, 0)": {"ζ = 0": [0, 0, 0, 32, 36, 40, 40, 43, 46, 47, 49, 50, 52, 53, 57, 62, 62, 64, "…", 570, 589, 592, 603, 611], "ζ = 1/4*": [14, 15, 21, 30, 34, 38, 40, 44, 46, 48, 49, 50, 52, 54, 57, "…", 572, 589, 595, 600, 608], "ζ = 1/2": [24, 26, 26, 28, 32, 34, 39, 44, 46, 47, 48, 50, 54, 54, 59, "…", 573, 589, 597, 601, 604]}, "(0, ζ, 0)": {"ζ = 0": [0, 0, 0, 32, 37, 40, 43, 46, 46, 47, 49, 51, 53, 57, 57, 60, 62, "…", 567, 590, 592, 594, 603], "ζ = 1/4*": [19, 21, 33, 35, 41, 42, 43, 45, 46, 50, 53, 53, 54, 57, 58, 58, "…", 566, 591, 593, 593, 600], "ζ = 1/2": [32, 32, 38, 38, 43, 43, 44, 44, 47, 47, 52, 52, 54, 54, 60, 60, 65, 65, 66, 66, 71, 71, 73, 73, 81, 81, 83, 83, 102, 102, "…", 550, 550, 557, 557, 562, 562, 592, 592, 596, 596]}, "(0, 0, ζ)": {"ζ = 0": [0, 0, 0, 32, 36, 40, 40, 43, 46, 46, 49, 50, 53, 55, 57, 60, 62, 62, "…", 567, 589, 592, 603, 605], "ζ = 1/4*": [14, 17, 22, 33, 38, 40, 41, 43, 44, 46, 49, 50, 51, 52, 59, "…", 567, 590, 591, 603, 605], "ζ = 1/2": [28, 28, 30, 30, 37, 37, 42, 42, 45, 45, 48, 48, 55, 55, 55, 55, 61, 61, 63, 63, 68, 68, 72, 72, 85, 85, 89, 89, 102, 102, "…", 539, 539, 559, 559, 567, 567, 590, 590, 604, 604]}}, "density_of_states": {"bin_width_cm-1": 40, "percent_of_modes": [4, 17, 10, 11, 6, 7, 5, 4, 3, 6, 6, 7, 4, 5, 5, 1]}, "mean_frequency_cm-1": 257, "mean_frequency_by_element_cm-1": {"Bi": 105, "O": 358}, "debye_temperature_of_the_mean_frequency_K": 493, "widest_gap_cm-1": 0, "zero_point_energy_meV_per_atom": 47.8, "vibrational_free_energy_meV_per_atom": {"50 K": 47, "100 K": 43, "200 K": 26, "298 K": -1, "600 K": -120, "1000 K": -336}, "vibrational_entropy_J_per_K_mol_atoms": {"50 K": 4.7, "100 K": 11.1, "200 K": 21.6, "298 K": 29.5, "600 K": 45.4, "1000 K": 57.8}, "isochoric_heat_capacity_J_per_K_mol_atoms": {"50 K": 6.8, "100 K": 12.0, "200 K": 18.2, "298 K": 21.2, "600 K": 23.8, "1000 K": 24.5}, "isochoric_specific_heat_at_298_K_J_per_g_K": 0.227, "mean_on_site_force_constant_N_per_m": {"Bi": 221, "O": 142}, "rms_displacement_along_one_axis_at_298_K_Å": {"Bi": 0.1, "O": 0.119}, "rms_displacement_along_one_axis_at_0_K_Å": {"Bi": 0.034, "O": 0.064}, "rms_displacement_by_axis_at_298_K_Å": {"Bi": {"a": 0.102, "b": 0.099, "c": 0.099}, "O": {"a": 0.137, "b": 0.107, "c": 0.112}}}, "measured": ["Measured on Bi2O3 (α, P21/c): Debye temperature 316 K.", "Measured on Bi2O3 (monoclinic, P21/c): heat capacity 113.5 J/(mol K) (298 K).", "Measured on Bi2O3 (monoclinic, P21/c): standard entropy 151 J/(mol K).", "Measured on Bi2O3 (monoclinic, P21/c): standard entropy 151.5 J/(mol K) (298 K).", "Measured on Bi2O3 (monoclinic, P21/c): standard entropy 151.5 J/(mol K), or 30.3 J/(K·mol of atoms) (298 K)."], "ground_state": {"method": "r²SCAN", "program": "dft", "energy_above_hull_meV_per_atom": 10, "magnetic_order": "none"}, "notes_on_the_results": {"notes": ["The zone's boundary is listed only where a wave doubles the cell. The softest mode there has 92% of its kinetic energy on Bi.", "The spectrum has no gap wider than 6 cm⁻¹.", "The remaining notes are on the crystal's structure and ground state.", "The crystal lies 10 meV per atom above another structure of this formula, a measured one (COD 1526458) in space group P2_1/c too but with its atoms arranged differently.", "The ground state's band edges weren't searched for again with spin–orbit coupling, so its gap with that may be too wide.", "Without spin–orbit coupling, a wide gap in r²SCAN of an oxide of Bi is typically within about 10% of the measured edge of absorption."]}, "run_times": {"this_property": ["r²SCAN single point, 271 runs: from 24 s (40 atoms, 32 k-points) to 2.3 min (80 atoms, 16 k-points) on 16 vCPUs, summing to 5.8 h.", "r²SCAN DFPT permittivity and Born charges with their ground state (40 atoms, 24 k-points, further k-points of its own for the field's response): 85 s on 16 vCPUs (AMD EPYC).", "phonopy, phonon spectrum and thermal properties from given force constants (40 atoms): 10 s on 4 vCPUs (AMD EPYC).", "phonopy, phonon density of states from given force constants (40 atoms): 3 s on 4 vCPUs (AMD EPYC).", "phonopy, phonon dispersion from given force constants (40 atoms): 3 s on 4 vCPUs (AMD EPYC).", "Together these used 94 vCPU-hours."]}}